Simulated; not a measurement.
{"formula": "Sr3Mg2Cu2P4", "space_group": "P-3m1", "property": "electronic permittivity and Born charges", "method": {"name": "HSE06 perturbation theory, with the ions held, on the structure from r²SCAN", "program": "dft", "known_error": "In our tests of HSE06 on 19 crystals without moments, the electronic permittivity was typically 2% from the measured one, and at worst 35% too low."}, "notes": ["The indices and the reflectance, at normal incidence, hold well below the gap and above the vibrations, and the polarisability is by Clausius and Mossotti's relation. A single permittivity is a mean over directions, and the single index and the reflectance follow from the mean electronic permittivity. The principal indices are listed lowest first, and the birefringence is their spread.", "Tensors have x along a and y in the plane of a and b, and a Born tensor is that of the atom at its site's listed position, with a row for each direction of the field. An element's sites are numbered in the structure's order.", "The structure's stability wasn't tested in HSE06."], "caution": "Some of these results are doubtful; see the notes after them.", "structure": {"cell": {"a": 4.19, "c": 15.743}, "sites": [["Sr", "1a", 0, 0, 0], ["Sr", "2c", 0, 0, 0.2664], ["Mg", "2d", "1/3", "2/3", 0.4406], ["Cu", "2d", "1/3", "2/3", 0.8665], ["P", "2d", "1/3", "2/3", 0.1332], ["P", "2d", "1/3", "2/3", 0.6093]], "relaxed_in": "r²SCAN", "starting_structure": "a calculated one, made by putting other elements into a structure from the Materials Project or the Crystallography Open Database and relaxing it with the learned potential PET-OMat"}, "values": {"electronic_permittivity": 8.1, "refractive_index": 2.85, "principal_refractive_indices": [2.703, 2.916, 2.916], "birefringence": 0.213, "reflectance_below_the_gap": 0.23, "electronic_polarisability_Å3_per_formula_unit": 40.2, "electronic_permittivity_tensor": [[8.5, 0, 0], [0, 8.5, 0], [0, 0, 7.3]], "born_charges_e": [{"site": "Sr1", "mean": 2.49, "tensor": [[2.27, 0, 0], [0, 2.27, 0], [0, 0, 2.94]]}, {"site": "Sr2", "mean": 2.47, "tensor": [[2.23, 0, 0], [0, 2.23, 0], [0, 0, 2.95]]}, {"site": "Mg", "mean": 1.71, "tensor": [[1.75, 0, 0], [0, 1.75, 0], [0, 0, 1.62]]}, {"site": "Cu", "mean": 0.42, "tensor": [[0.74, 0, 0], [0, 0.74, 0], [0, 0, -0.23]]}, {"site": "P1", "mean": -2.9, "tensor": [[-3.02, 0, 0], [0, -3.02, 0], [0, 0, -2.66]]}, {"site": "P2", "mean": -2.95, "tensor": [[-2.84, 0, 0], [0, -2.84, 0], [0, 0, -3.15]]}]}, "ground_state": {"method": "r²SCAN", "program": "dft", "energy_above_hull_meV_per_atom": 11, "magnetic_order": "none"}, "notes_on_the_results": {"notes": ["Those differ slightly, which adds to the error of any difference between the runs, and can by itself fail a check.", "The field's first k-mesh was too coarse, so HSE06's response is from a finer one.", "Where the gap without exact exchange is narrow or closed, as it is here, HSE06's electronic permittivity can be far off.", "The remaining notes are on the crystal's structure and ground state.", "At its size, the gap in r²SCAN is typically 20 to 40% too narrow, by our tests, and can be under half the real one."]}, "run_times": {"this_property": ["HSE06 single point (11 atoms, 36 k-points): 13 s on 16 vCPUs (AMD EPYC).", "HSE06 DFPT permittivity and Born charges with their ground state (11 atoms, 36 k-points): 4.5 min on 32 vCPUs (AMD EPYC).", "r²SCAN DFPT permittivity and Born charges with their ground state (11 atoms, 36 k-points): 69 s on 4 vCPUs (AMD EPYC).", "r²SCAN DFPT permittivity and Born charges with their ground state (11 atoms, 144 k-points, 576-point k-mesh for the density and further k-points of its own for the field's response): 68 s on 16 vCPUs (AMD EPYC).", "HSE06 DFPT permittivity and Born charges with their ground state (11 atoms, 225 k-points, further k-points of its own for the field's response): 3.3 min on 32 vCPUs (AMD EPYC).", "Together these used 4.6 vCPU-hours."]}}